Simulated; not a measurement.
{"formula": "TaV6Ru5", "space_group": "Immm", "property": "Bader charges", "method": {"name": "r²SCAN, with Bader's analysis of the density", "program": "our DFT code", "known_error": "In our tests on over 100 crystals, our DFT code's and VASP's mean charges of an element differed by 0.01 e in the median, and by about 0.3 e at most, in perchlorates, where our DFT code's match a calculation with all the electrons."}, "notes": ["Sites are numbered by element in the order of the structure's list, and are given only where an element's atoms differ by 0.05 e or more.", "A Bader charge is not an oxidation state: in a salt it's usually smaller, and in an alloy it also counts how the atoms share the space.", "Our own script averages the atoms' charges, and gives any maximum of the density on a bond between two like atoms of a non-metal or metalloid to those atoms.", "Electrons between the atoms, as in an electride, count as an atom's unless the density has a maximum there.", "The values leave out spin–orbit coupling."], "caution": "The crystal's structure or ground state is in some doubt; see the notes after the results.", "structure": {"cell": {"a": 4.25, "b": 6.029, "c": 12.805}, "sites": [["Ta", "2a", 0, 0, 0], ["V", "4h", 0, 0.2481, 0.5], ["V", "8l", 0, 0.2499, 0.167], ["Ru", "2d", 0.5, 0, 0.5], ["Ru", "4i", 0, 0, 0.3347], ["Ru", "4j", 0.5, 0, 0.1705]], "relaxed_in": "r²SCAN", "starting_structure": "a calculated one from the Alexandria database"}, "values": {"mean_charges_e": {"Ta": 0.1, "V": 0.99, "Ru": -1.2}, "charges_of_unlike_sites_e": {"V1": 0.93, "V2": 1.02, "Ru1": -1.26, "Ru2": -1.11, "Ru3": -1.27}, "mean_basin_volumes_Å3": {"Ta": 15.9, "V": 9.7, "Ru": 18.0}}, "ground_state": {"method": "r²SCAN", "program": "our DFT code", "energy_above_hull_meV_per_atom": 81, "magnetic_order": "ferromagnetic"}, "notes_on_the_results": {"notes": ["The remaining notes are on the crystal's structure and ground state.", "DFT often gives a metal weak moments that the real one lacks, so this one's may not be real."]}, "run_times": {"this_property": ["Our DFT code, r²SCAN single point with Bader charges (12 atoms, 540 k-points, spin-polarised): 43 s on 16 vCPUs (Intel Xeon)."]}}